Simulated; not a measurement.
{"step": "Si–H → bare Si + H on a nearby anion, in a cell of charge +1", "site": "a dangling bond on Si, backed by two N and one O", "place": "1.9 Å into the amorphous Si₄O₅N₂ from interface 1, Si(001) under Si₄O₅N₂", "stack": "Si₄O₅N₂ on Si(001)", "series": ["H that leaves one passivated site, to end on a nearby anion (at H150, a dangling bond on Si, backed by two N and one O) in a stack of Si₄O₅N₂ on Si(001), by the charge", "the step X–H → bare X + H on a nearby anion, in a cell of charge +1 (X is the site's own atom), at the dangling bonds in a stack of Si₄O₅N₂ on Si(001)"], "model": "The clean cell has 236 atoms and is 11.5 × 11.5 Å in the plane. It repeats 18 Å of Si and 11 Å of amorphous Si₄O₅N₂, with no vacuum. In the plane the Si has r²SCAN's lattice constant (a = 5.444 Å). The film is one small, fully bonded network of about 2.4 g/cm³, which stands in for the glass. The channel's atoms with one, two and three bonds to O or N number 4, 4 and 1 at interface 1, and 4, 5 and 3 at interface 2. The cell is one of 48 networks that were annealed by switching bonds under a model of springs, with six H atoms on chosen sorts of site. The learned potential PET-MAD relaxed the lowest, and r²SCAN chose among eight for a low energy, a clean gap, a small field in the channel and a usual density. The cell was aged until 47 anneals and pushes with PET-MAD proposed nothing that r²SCAN put 0.01 eV lower. r²SCAN then relaxed its atoms and its period. A real interface has many local structures, and this is only one.", "method": "Plane-wave PAW DFT in our DFT code, with waves that fade out about a cutoff of 510 eV and end at 561, the one k-point (¼, ¼, ¼) and 0.01 eV of Gaussian smearing. A model of springs sketched routes for this step, with its possible partners and the sides from which they meet. A learned potential followed those, and proposed 4 routes. The meta-GGA r²SCAN took a single point at each one's top, and relaxed the ends of the lowest 3, with all atoms free in a fixed lattice. It ran a climbing-image nudged elastic band of five inner images on 2 of them, and the one with about the lowest top is given, with a preference for the named bonds and for low ends. The values in the screened hybrid HSE06 and the double range-separated hybrid HISS are single points on r²SCAN's structures. A charge's periodic images are removed by this study's own solution of Komsa and Pasquarello's model for layered dielectrics. A band edge is the bulk's in the same functional, lined up by the potential in its layer. Every functional's start, top and end were solved with a search for lower electronic states. This is one step at one site of one model, and another mechanism can be lower. The energies have no vibrations, tunnelling or temperature.", "known_errors": "Against 10 measured activation energies of H₂'s reaction with dangling bonds and of the H's loss, with zero-point terms, HSE06 was 0.35 eV off on average (16% of their size). That missed our marks, but beat predicting no change between like cases. The others' mean misses were: HISS 0.36 eV (17%), r²SCAN 0.39 eV (18%). At the Si and Ge of a channel, its barriers counted from H₂ in the gas were on average 0.33 eV too low (21%), and its energies to free an H atom 0.48 eV too high (18%). Some of the measured barriers count from H₂ dissolved in the oxide, which could move that first error by 0.1 eV (6%) either way. Those are all in Si, SiGe, SiC or SiO₂, and no other material's, passivant's or step's energy was checked. In 162 cases drawn at random, a wider search from another seed found a top over 0.1 eV lower in r²SCAN for 11, by up to 1.05 eV (65% of its barrier). In 124 cases, VASP's r²SCAN barrier on the same structures differed by 0.01 eV on average (0.9%).", "notes": ["The hybrids' values are single points on r²SCAN's path.", "In HSE06, HISS and r²SCAN the start has a hole in the stack's own bands, or on atoms further from the site. Its energy then may depend on this thin cell, so no barrier or reaction energy uses it.", "In HSE06, HISS and r²SCAN the top has a hole in the stack's own bands, or on atoms further from the site. Its energy then may depend on this thin cell, so no barrier or reaction energy uses it."], "conventions": "The reaction energy is the end's less the start's. Each is this route's own local minimum, with the reactants or the products side by side, and their lowest form can lie well under it. Atoms keep their numbers in the clean stack, but for added ones and the site's own H, which follow those, and z runs across the layers. Each near atom is given in one periodic image, so a bond may cross the cell's edge. An IAO charge is an atom's charge in our DFT code's intrinsic atomic orbitals. This thin cell's gap is wider than the bulk's, so it can hold a carrier on atoms that it would leave in a thick layer.", "bonds_in_r²SCAN": {"broken": ["Si149–H237"], "formed": ["O190–H237"]}, "eV over the neutral passivated site alone and a hole at the valence edge of Si": {"end": {"HSE06": 2.55, "HISS": 2.48, "r²SCAN": 2.86}}, "paths": {"r²SCAN": {"distance_along_it_angstrom": [0.0, 0.6, 1.17, 1.82, 2.27, 2.85, 3.3], "uncorrected_energy_eV": [0.0, 0.13, 1.32, 3.15, 2.59, 2.49, 2.47], "lengths_angstrom": {"Si149–H237": [1.46, 1.47, 1.76, 2.42, 2.96, 3.26, 3.42], "O190–H237": [2.56, 2.32, 1.81, 1.11, 0.98, 0.97, 0.98]}}}, "hydrogen's_vibrations_in_r²SCAN": {"moving_atoms_with_all_others_held": ["H237"], "harmonic_modes_per_cm": {"start": [809, 952, 2295], "top": ["987i", 822, 1603], "end": [454, 1110, 3457]}, "zero_point_energy_to_add_eV": {"barrier": {"H": -0.101, "D": -0.071}, "reverse_barrier": {"H": -0.161, "D": -0.114}, "reaction_energy": {"H": 0.06, "D": 0.042}}}, "electrons_in_HSE06": {"gap of Si, eV": 1.13, "start": {"iao_charges": {"H237": -0.14, "Si149": 1.37, "O190": -0.91}, "hirshfeld_spins": {"Si10": 0.02, "Si12": 0.02, "Si30": 0.02, "Si4": 0.02}}, "top": {"iao_charges": {"H237": 0.32, "Si149": 0.97, "O190": -0.78}, "hirshfeld_spins": {"Si149": 0.16, "H237": 0.03, "O197": 0.03, "N126": 0.03}}, "end": {"iao_charges": {"H237": 0.45, "Si149": 1.2, "O190": -0.74}, "hirshfeld_spins": {"Si149": 0.6}, "localised orbitals over the valence edge of Si": [{"eV": -1.2, "spin": "up", "filling": 1.0, "largest_shares": {"Si149": 0.21, "O197": 0.04, "N126": 0.04}}]}}, "ends_in_r²SCAN": {"start": [{"atom": "H237", "bonds_angstrom": {"Si149": 1.463}}, {"atom": "Si149", "bonds_angstrom": {"H237": 1.463, "O197": 1.626, "N126": 1.739, "N128": 1.78}, "bond_angles_degrees": [104.1, 107.0, 108.0, 108.8, 110.6, 118.3]}, {"atom": "O190", "bonds_angstrom": {"Si170": 1.618, "Si161": 1.635}, "bond_angles_degrees": [125.0]}], "end": [{"atom": "H237", "bonds_angstrom": {"O190": 0.978}}, {"atom": "Si149", "bonds_angstrom": {"O197": 1.619, "N126": 1.748, "N128": 1.784}, "bond_angles_degrees": [107.2, 108.5, 119.8]}, {"atom": "O190", "bonds_angstrom": {"H237": 0.978, "Si170": 1.749, "Si161": 1.797}, "bond_angles_degrees": [113.5, 115.4, 121.7]}]}, "near_atoms_in_r²SCAN_angstrom": {"start": {"H237": [0.47, -0.32, -1.2], "O190": [-0.03, 0.28, 1.23], "Si161": [1.56, 0.67, 1.18], "Si149": [1.47, -0.09, -2.25], "O196": [2.43, -0.46, 0.42], "Si170": [-0.96, 0.37, 2.55], "O218": [1.65, 2.12, 0.47], "O215": [-0.26, 2.55, -1.32], "Si175": [1.35, 2.59, -1.07], "N126": [2.13, 1.51, -2.12], "O194": [-2.44, 0.95, 2.2], "O217": [-1.07, -1.12, 3.23], "O197": [0.62, -0.18, -3.63], "N124": [2.17, 0.6, 2.78], "N128": [2.81, -1.23, -2.02], "Si179": [3.34, -1.51, -0.41], "N141": [-0.29, 1.47, 3.68], "Si165": [3.72, 1.78, -2.71], "Si111": [0.11, -0.35, -5.19], "Si178": [4.03, -1.15, -3.19], "N131": [4.1, 0.48, -3.72]}, "top, those over 0.1 Å from the start": {"H237": [0.0, 0.0, 0.0], "O190": [0.06, 0.26, 1.08], "Si161": [1.74, 0.73, 1.17], "Si149": [1.3, -0.09, -2.03], "O196": [2.57, -0.43, 0.47], "O217": [-0.99, -1.16, 3.11], "O197": [0.51, -0.18, -3.49], "Si111": [0.08, -0.33, -5.07]}, "end, those over 0.1 Å from the start": {"H237": [-0.53, 0.78, 0.37], "O190": [-0.08, 0.41, 1.15], "Si161": [1.69, 0.72, 1.15], "O217": [-1.01, -1.14, 3.14]}}, "other_routes_in_r²SCAN": ["Its top lies 0.03 eV under the given one's."], "run_times": ["r²SCAN relaxation in our DFT code (236 atoms): 60 s on 16 vCPUs (AMD EPYC).", "r²SCAN single point with a search for lower states in our DFT code, 4 runs (236 atoms): 93 to 310 s each on 16 vCPUs (AMD EPYC).", "sketches of the reaction's routes from a model of springs: 4 s on 2 vCPUs (AMD EPYC).", "searches for saddles and their ends with a learned potential, and not DFT (236 atoms): 24 s on one shared H100.", "r²SCAN single point in our DFT code, 4 runs (236 atoms): 54 to 168 s each on 16 vCPUs (AMD EPYC, Intel Xeon).", "r²SCAN relaxation of a reaction's end in our DFT code, 6 runs (236 atoms): 162 to 775 s each on 16 vCPUs (AMD EPYC 9755, Intel Xeon).", "r²SCAN elastic band in our DFT code, 2 runs (236 atoms): 5,527 to 5,534 s each on 16 vCPUs (AMD EPYC, AMD EPYC 9755).", "HSE06 single point with a search for lower states in our DFT code, 3 runs (236 atoms): 488 to 1,531 s each on 32 vCPUs (AMD EPYC, AMD EPYC 9755).", "HSE06 single point with a search for lower states in our DFT code (236 atoms): 26 s on one H200.", "HISS single point with a search for lower states in our DFT code, 3 runs (236 atoms): 797 to 1,149 s each on 32 vCPUs (AMD EPYC).", "HISS single point with a search for lower states in our DFT code (236 atoms): 46 s on one H200.", "r²SCAN displacements of hydrogen in our DFT code, 3 runs (236 atoms): 227 to 631 s each on 16 vCPUs (AMD EPYC, Intel Xeon 6975P-C)."]}